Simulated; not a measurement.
{"formula": "CuCoSnS4", "space_group": "Imma", "property": "phonon spectrum", "method": {"name": "harmonic phonons by finite displacements in r²SCAN", "program": "The DFT code for the forces and phonopy 4.13 for the interpolation, with our own scripts for the force constants and sums", "known_error": "In our tests of r²SCAN on insulators without moments, the highest optical frequency at Γ, without any longitudinal shift, was typically 1.3% from the measured one (91 crystals) and the entropy at 298 K 1.2% (62), with nine in ten within about 6 and 4%, but one soft polar mode was 30% too low."}, "notes": ["The force constants are from frozen waves at 5 distinct wavevectors, on a superlattice that is at least 14 Å across.", "The LO–TO splitting is from Born charges and ε∞ found by perturbation theory with r²SCAN.", "The sums over the modes are given whether or not the crystal survives to each temperature, and leave out anharmonicity and thermal expansion.", "An instability between the calculated wavevectors could be missed, as could a weak one to a uniform strain.", "The Debye temperature is that of a Debye spectrum with the same mean frequency, and can lie far from the usual one, which rests on the sound waves.", "The dispersion's lines are in the reciprocal axes of the conventional cell, and run from Γ up to the wave that doubles the primitive cell. A point with * is interpolated, which is least sure for the lowest branches, and can make a real mode imaginary. At ζ = 0 the longitudinal modes have their shift for that direction.", "Wavevectors q are in the reciprocal axes of the conventional cell.", "The values leave out spin–orbit coupling.", "The remaining notes are on the crystal's structure and ground state.", "r²SCAN puts Cu's and Ag's filled d levels too high, so such a compound's gap is typically 0.6 to 1.1 eV too narrow, and can close."], "structure": {"cell": {"a": 7.002, "b": 7.135, "c": 9.988}, "sites": [["Cu", "4e", 0, 0.25, 0.6321], ["Co", "4c", 0.25, 0.25, 0.25], ["Sn", "4a", 0, 0, 0], ["S", "8h", 0, 0.0318, 0.2519], ["S", "8i", 0.2454, 0.25, 0.4804]], "relaxed_in": "r²SCAN", "starting_structure": "a calculated one from the Alexandria database"}, "values": {"has_imaginary_modes": false, "highest_frequency_cm-1": 401, "optical_frequencies_at_gamma_cm-1": [80, 90, 91, 98, 111, 111, 117, 123, 131, 152, 183, 199, 203, 209, 234, 241, 244, 246, 261, 265, 271, 278, 278, 290, 298, 301, 302, 313, 315, 316, 328, 329, 330, 349, 352, 353, 366, 389, 401], "frequencies_at_zone_boundary_cm-1": {"q = (1/2, 0, 1/2)": [56, 66, 80, 87, 93, 98, 112, 112, 114, 123, 136, 166, 167, 171, 179, 186, 201, 220, 249, 251, 260, 265, 271, 273, 276, 281, 283, 289, 307, 307, 308, 311, 318, 322, 336, 337, 339, 356, 357, 369, 377, 391], "q = (0, 1/2, 1/2)": [62, 68, 79, 80, 103, 106, 106, 114, 124, 126, 132, 139, 157, 170, 192, 199, 210, 240, 252, 256, 260, 265, 266, 274, 285, 291, 291, 294, 295, 304, 307, 310, 314, 320, 322, 328, 340, 343, 345, 372, 390, 394], "q = (0, 0, 1)": [63, 81, 87, 91, 98, 106, 118, 119, 126, 129, 131, 147, 165, 176, 181, 197, 205, 237, 249, 249, 263, 264, 277, 278, 283, 285, 291, 292, 293, 300, 300, 309, 316, 323, 329, 334, 339, 341, 348, 366, 383, 390], "q = (1/2, 1/2, 0)": [80, 80, 86, 86, 107, 107, 110, 110, 134, 134, 139, 139, 171, 171, 182, 182, 208, 208, 254, 254, 267, 267, 276, 276, 283, 283, 289, 289, 304, 304, 305, 305, 311, 311, 337, 337, 344, 344, 370, 370, 377, 377]}, "dispersion_cm-1": {"(ζ, 0, 0)": {"ζ = 0": [0, 0, 0, 80, 90, 91, 98, 111, 111, 117, 124, 133, 152, 183, 199, 203, 211, 234, 241, 244, 246, 261, 265, 271, 278, 278, 290, 298, 302, 302, 313, 315, 318, 328, 329, 330, 349, 352, 360, 366, 389, 401], "ζ = 1/2*": [54, 76, 82, 91, 94, 95, 105, 112, 117, 126, 130, 159, 171, 173, 178, 181, 205, 221, 248, 253, 257, 266, 269, 269, 275, 290, 291, 293, 299, 305, 306, 311, 312, 326, 333, 341, 348, 349, 358, 368, 382, 386], "ζ = 1": [63, 81, 87, 91, 98, 106, 118, 119, 126, 129, 131, 147, 165, 176, 181, 197, 205, 237, 249, 249, 263, 264, 277, 278, 283, 285, 291, 292, 293, 300, 300, 309, 316, 323, 329, 334, 339, 341, 348, 366, 383, 390]}, "(0, ζ, 0)": {"ζ = 0": [0, 0, 0, 80, 90, 95, 98, 111, 111, 117, 123, 131, 152, 192, 199, 203, 209, 234, 241, 244, 246, 261, 265, 271, 278, 285, 290, 298, 301, 302, 315, 316, 318, 328, 329, 330, 349, 353, 354, 366, 389, 401], "ζ = 1/2*": [59, 69, 77, 94, 103, 108, 113, 120, 124, 125, 129, 129, 135, 188, 189, 204, 205, 240, 252, 253, 263, 265, 269, 274, 279, 285, 295, 297, 301, 305, 307, 307, 308, 320, 321, 329, 338, 344, 352, 369, 391, 392], "ζ = 1": [63, 81, 87, 91, 98, 106, 118, 119, 126, 129, 131, 147, 165, 176, 181, 197, 205, 237, 249, 249, 263, 264, 277, 278, 283, 285, 291, 292, 293, 300, 300, 309, 316, 323, 329, 334, 339, 341, 348, 366, 383, 390]}, "(0, 0, ζ)": {"ζ = 0": [0, 0, 0, 80, 90, 91, 98, 111, 111, 117, 123, 131, 156, 183, 199, 209, 211, 234, 241, 244, 246, 261, 271, 271, 278, 278, 291, 298, 301, 302, 313, 316, 317, 328, 329, 330, 349, 352, 353, 367, 389, 401], "ζ = 1/2*": [49, 55, 86, 86, 89, 95, 108, 109, 116, 118, 130, 135, 155, 177, 198, 205, 205, 235, 248, 252, 257, 258, 266, 273, 276, 288, 292, 294, 296, 307, 313, 314, 316, 325, 326, 327, 337, 349, 356, 365, 387, 397], "ζ = 1": [63, 81, 87, 91, 98, 106, 118, 119, 126, 129, 131, 147, 165, 176, 181, 197, 205, 237, 249, 249, 263, 264, 277, 278, 283, 285, 291, 292, 293, 300, 300, 309, 316, 323, 329, 334, 339, 341, 348, 366, 383, 390]}}, "density_of_states": {"bin_width_cm-1": 25, "percent_of_modes": [0, 1, 3, 8, 11, 6, 4, 5, 4, 4, 11, 12, 13, 9, 5, 5, 0]}, "mean_frequency_cm-1": 234, "mean_frequency_by_element_cm-1": {"Cu": 121, "Co": 236, "Sn": 149, "S": 283}, "debye_temperature_of_the_mean_frequency_K": 448, "widest_gap_cm-1": 0, "zero_point_energy_meV_per_atom": 43.5, "vibrational_free_energy_meV_per_atom": {"50 K": 43, "100 K": 41, "200 K": 28, "298 K": 5, "600 K": -106, "1000 K": -311}, "vibrational_entropy_J_per_K_mol_atoms": {"50 K": 1.9, "100 K": 7.1, "200 K": 18.0, "298 K": 26.3, "600 K": 42.7, "1000 K": 55.2}, "isochoric_heat_capacity_J_per_K_mol_atoms": {"50 K": 4.3, "100 K": 11.4, "200 K": 19.4, "298 K": 22.1, "600 K": 24.2, "1000 K": 24.7}, "isochoric_specific_heat_at_298_K_J_per_g_K": 0.42, "mean_on_site_force_constant_N_per_m": {"Cu": 63, "Co": 214, "Sn": 206, "S": 161}, "rms_displacement_along_one_axis_at_298_K_Å": {"Cu": 0.104, "Co": 0.066, "Sn": 0.078, "S": 0.076}, "rms_displacement_along_one_axis_at_0_K_Å": {"Cu": 0.049, "Co": 0.038, "Sn": 0.035, "S": 0.046}, "rms_displacement_by_axis_at_298_K_Å": {"Cu": {"a": 0.097, "b": 0.112, "c": 0.101}, "Co": {"a": 0.067, "b": 0.068, "c": 0.065}, "Sn": {"a": 0.084, "b": 0.074, "c": 0.076}, "S": {"a": 0.075, "b": 0.078, "c": 0.075}}}, "ground_state": {"method": "r²SCAN", "program": "dft", "energy_above_hull_meV_per_atom": 3, "magnetic_order": "none"}, "notes_on_the_results": {"notes": ["The optical frequencies at Γ are without the shift of the longitudinal modes, which takes none above the highest.", "The zone's boundary is listed only where a wave doubles the cell. The softest mode there has 63% of its kinetic energy on Sn, 23% on S and 12% on Cu, and moves the atoms mostly along b. Sn moves furthest.", "The spectrum has no gap wider than 6 cm⁻¹."]}, "run_times": {"this_property": ["r²SCAN single point (14 atoms, 6×6×6 k-mesh): 32 s on 4 vCPUs (AMD EPYC).", "r²SCAN single point, 64 runs: from 15 s (14 atoms, 6×6×6 k-mesh) to 77 s (28 atoms, 108 k-points) on 16 vCPUs, summing to 42 min.", "r²SCAN DFPT permittivity and Born charges with their ground state (14 atoms, 5×5×5 k-mesh, further k-points of its own for the field's response): 45 s on 16 vCPUs (AMD EPYC).", "phonopy, phonon spectrum and thermal properties from given force constants (14 atoms): 5 s on 4 vCPUs (AMD EPYC).", "phonopy, phonon density of states from given force constants (14 atoms): 3 s on 4 vCPUs (AMD EPYC).", "phonopy, phonon dispersion from given force constants (14 atoms): 1 s on 4 vCPUs (AMD EPYC).", "Together these used 11 vCPU-hours."]}}